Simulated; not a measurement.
{"film": "CuAl2", "face": "θ-CuAl₂(101)", "precursor": "Cu(P(CH3)3)(acac)", "co_reactants": ["AlCl3", "H2"], "abbreviations": {"Hacac": "acetylacetone (enol), C5H8O2", "acac": "acetylacetonate, C5H7O2"}, "about": "A calculated cycle of thermal atomic layer deposition (ALD), in growth on one face of the film itself, so it says nothing of nucleation on another material. Its values are calculated, and use a measurement only where they say so. The precursor and the process may never have been tried, and volatility wasn't calculated. * marks an adsorbed species, (g) a gas and (s) a solid. Formulas show which atoms are joined, and no multiple bonds.", "caveat": "In rev-vdW-DF2's tests of this slab with Cl, CO and an adatom, a finer k-mesh than the energies' moved an energy of adsorption by up to 0.03 eV (2.5%), a wider cell (where the site was the same) by 0.01 eV (1.1%), and more held layers by 0.11 eV (10.4%), where the percentages are of those energies' mean size. By rev-vdW-DF2's static energies this ending would take up more Al even at the film's Al-poor limit, so a lone fragment here binds to a face that would probably be partly covered. The film is taken to be this form of the crystal, though it may grow in another, or be amorphous.", "series": ["Thermal ALD on θ-CuAl₂(101) with AlCl3 and then H2, in which the metal's precursor changes", "Thermal ALD on θ-CuAl₂(101) from Cu(P(CH3)3)(acac), in which the co-reactant changes", "Thermal ALD from Cu(P(CH3)3)(acac) and AlCl3 and then H2, in which the film or its face changes"], "conditions": "Cu(P(CH3)3)(acac) at 10 Pa for 2 s, then AlCl3 at 100 Pa for 10 s, then H2 at 100 Pa for 10 s, each followed by 5 s in vacuum. Single AlCl3 units are in equilibrium with larger molecules, which are taken to land as such units with no barrier.", "method": {"slab": "The slab was cut from the crystal at rev-vdW-DF2's lattice (a = 6.044, c = 4.870 Å), and is 6.3 Å thick, with its lowest 42% of atoms held and Al and Cu outermost. In rev-vdW-DF2 its surface energy is 20% above that of the lowest face that was tried, (001), at chemical potentials midway between those of the film's equilibria with its two neighbouring solids.", "dft": "Plane-wave PAW DFT in our DFT code. Each adsorbed fragment and each step was calculated alone on a slab about 11 to 14 Å wide. Learned potentials proposed poses and paths, and rev-vdW-DF2 gave the structures and the adsorbates' harmonic vibrations. r²SCAN+rVV10, optB88-vdW and RPBE are single points on those. optB88-vdW is close kin to rev-vdW-DF2, so their agreement shows little. RPBE has no dispersion, and can leave a molecule unbound on those structures, which acts as a false barrier to its landing, so its kinetics means little for bulky precursors.", "network": "The steps were listed by rule: the loss of each ligand, the scissions of small fragments, chosen transfers of H and of ligands, and the ways to volatile products. A step outside that list may be faster. A metal complex or silane that any of our cycles doses is taken only in the pose in which it lands, even where a step makes it on the face. Some have a form that is lower by 0.2 to about 2 eV, so such a step can be far too slow. A larger ligand breaks down only by the one or two routes that a rough search with the learned potential PET-MAD found easiest, and takes H in one order. That choice matters: for one Ru precursor, adding other cycles' carbon fragments cut the growth 7 to 600 times, and the precursor's own deposition thousands of times. The co-reactant by itself runs on all this cycle's steps, which depend on the precursor's ligands, so its own deposit, and whether growth counts as self-limited, can differ greatly between cycles on one face.", "rates": "Harmonic transition-state theory, on the adsorbates' own modes less a saddle's lowest, with those under 50 cm⁻¹ raised to that, and ideal gases with their full entropy. There's no tunnelling, and equivalent paths count once. Diffusion and a molecule's landing in its adsorbed state are assumed to have no barrier. An atom joins or leaves a solid, with no barrier, as a bare adatom. On a flat face a lone one usually lies well above the solid, so the last ligand may leave more easily at a real step or island. A metal atom can also do so with one of the face's O, as at a kink, and in a further run with one halogen. Either can give etching, which may or may not be real. Where DFT's layers of a compound film's own elements, or of Al or Zn, gather into islands, atoms also pass straight between those and the solids, which can speed etching as well as growth, though a step's values are a lone adatom's. Other atoms first have to leave theirs.", "simulation": "Our own mean-field rate equations, with 15 sites a nm² and nothing fitted to measurements, ran from the clean face for up to 100 cycles. Residues can go on building up for thousands, so even a growth that isn't marked as still changing may later fall, or stop. By-products never return, one with a metal, Si or B but no C or H leaves no faster than its vapour pressure in that functional allows (where it isn't also a reactant, and the calculated solids and 100 Pa of O2 can make it up; RPBE's is often many powers of ten above the others', and can give false etching), and the face keeps its structure. In a cycle, residues stay on top and block the face, and a solid that their chemical potentials favour is only noted. The precursor was also run by itself, on the steps that all its cycles on this face share, and once more with its metal's carbides, nitrides, oxides and phosphides free to grow and one atomic layer of the film within reach. Any carbon of its own can also become graphite, with no barrier, in a third such run, and in no other. In those three its own O, and its N except on a nitride, are crowded as its other fragments are. No other solid has a surface of its own, so the model can miss the growth of an oxide that ends a real window. The cycles ended sooner only where they repeated exactly, or were very slow to integrate. Any others are marked as still changing if their deposit varied by over 5% plus 0.005 atoms a nm² in the last 30, unless they swing. A swing's mean can depend on the time steps. The metal and each calculated compound of the film's two elements can grow, with no barrier to nucleation or to mixing, though a bare metal atom reaches a compound only through its pure solid, and one atomic layer of the earlier film can react in each cycle, or in the whole of a reactant's run by itself. Many windows rest on that depth. Bare foreign adatoms that are under 1e-20 a site name no solid, unless the face also holds islands of them, or bare carbon chains.", "crowding": "A fragment's binding weakens as in DFT's layers of it, or of one with the same two or more atoms other than H, and steeply beyond the densest, which a small cell can make too sharp for a large ligand. Any other, and NH3, is raised by the layer's spreading pressure times its van der Waals footprint, and if it's volatile by at most its binding. Any attraction in DFT's layers is left out, unless single atoms gather into islands. A gas with a calculated vapour pressure counts as volatile above 1e-4 Pa, a sharp switch that can itself start or stop the growth. Only this cycle's own layers lend their curves, so another cycle on this face may crowd the same fragment differently. A molecule that may lie on top of the layer takes almost no room, so one that evaporates slowly can pile up past a layer. A metal complex's saddle is raised as its reactants are, and any other by the mean of its two sides. There are no hydrogen bonds between unlike species, so NH3 and H2O are hindered too much. In 5678 of our rev-vdW-DF2 calculations of a fragment or a saddle in a layer of another, made after this rule was chosen, the mean rise was 0.52 eV, and 0.80 eV by this rule, whose mean error was 0.50 eV (77% of the rises' mean size). 40% of those layers were of O, CO, Cl or F, and 75% on pure metals. A full layer can jam, since a step's products need their whole size in it, which can give a false lack of growth. Growth can be very sensitive to those sizes: making one residue 7% smaller cut one cycle's a hundredfold, and giving fragments that differ only in H their own sizes, in place of one, moved some onsets by over 200 K, in several functionals alike. The model also assumes that H crowds only H, that bare metal atoms crowd only each other, that a co-reactant's own O, N, halogen, Si, B, Al or Zn species crowd only each other (but for O beside a halide or oxide precursor), and that all the rest crowd each other. In DFT's layers those groups do crowd each other. The assumption stands in for a real layer's defects and for reactions on top of it, so the groups' amounts can add up to more than a real face holds. One further run has a single group. Where a layer was calculated in two cells, and its lone fragment binds more strongly in the wider one than in the narrower, that gain is left out, as is any smaller repulsion."}, "checks_against_measurements": ["This model missed our pass mark against published processes (70% of each outcome right, and temperatures within 50 K, better than guessing their median and 75% in order). So did an earlier version, whose cases guided its changes. It ran at its own doses, on flat faces, and is fitted to no case, but wasn't built blind to any. Growth counted, self-limited or not, at any temperature that the paper tried, unless one foreign solid stayed favoured. The figures are rev-vdW-DF2's. Its new cases are too few for a pass. Of 6 processes that grew the metal, it grew it in 3, but all of those are just old cases with one more dose. In 6 that grew an oxide or a nitride, it grew no metal, but nothing else either. For 7 precursors, its temperatures of decomposition were a mean 219 K from the published ones (42% of the absolute temperature; +162 K with its sign), or 120 K (23%; +40 K) if their carbon can become graphite, against 85 K for guessing their median. Many of the published ones are only upper bounds, and one is disputed. On the old cases, which are no test of the changes, it grew the metal in 19 of the 24 that did (RPBE in 4, and rev-vdW-DF2 in 2 if every adsorbate crowds every other), and wrongly in 3 of the 11 that didn't. It was off by 78 K (16%; +58 K) in 18 lowest reported temperatures of growth, against 47 K for guessing, and by 267 K (50%; +255 K) in 8 of decomposition, or 126 K (24%; +37 K) with graphite, against 86 K. Temperatures outside 50 to 650 °C count as those ends, and without graphite 9 of the 15 precursors didn't decompose below 650 °C. Most of the processes that grew the metal burn the ligands of Ru, Rh or Ir, and none confirms the model's growth from a chloride, or of a silicide or an aluminide.", "The model also missed our pass mark on published processes for Co, Cu, Ni, Pt, W and four nitrides, with no silicide or aluminide among them. They were listed beforehand, but the model was then changed after runs on closely related cycles, and a few weren't calculated. In rev-vdW-DF2 it grew the metal in 13 of 15 that did (7 if every adsorbate crowds every other, and 4 in RPBE), though two of those were only a Cu precursor's own decomposition. The count stayed at 13 until more of nitrogen's steps were added, which made it 14, but that came after these results had been seen, so the gain is no test. It grew the metal in just 2 of 12 more that had been set aside as poorer tests. It grew a conducting nitride in 2 of 10 that did, and only from 450 °C. Of 28 that gave an oxide, another nitride or nothing, it wrongly grew the conductor in 11 (4 with that crowding), and nothing in 14. With O₂ or O₃ as the only co-reactant, all 12 processes of Co, Cu, Ni and W really gave oxides, but it gave the metal in 7. It was off by a mean 122 K (23% of the absolute temperature; +89 K with its sign) in 11 lowest reported temperatures of growth, most of all on the nitrides, against 79 K for guessing their median. In 11 temperatures of decomposition, many only bounds and none on Cu or Ni, it was off by 264 K (51%; +264 K), or 135 K (26%; +84 K) with graphite, against 66 K. Those figures count as 650 °C the 2 that didn't grow below that, and the 7 that didn't decompose (1 with graphite).", "Against the tabulated enthalpies of 26 whole reactions of 12 precursors (halides, carbonyls and RuO₄), for each molecule of precursor, the mean absolute error was 1.57 eV (47% of the mean size) in rev-vdW-DF2, 1.59 (47%) in r²SCAN+rVV10, 1.94 (57%) in optB88-vdW and 1.76 (52%) in RPBE. Every one was too far uphill in every method, so the methods' spread doesn't show this error. VASP repeated three of them in all but RPBE, and was a further 0.05 to 0.36 eV uphill (2% to 13% of the error). In rev-vdW-DF2, 93 differences between them of over 0.3 eV (5.1 on average) were 15% off, and 95% had the right sign. So rev-vdW-DF2 missed our pass mark (0.5 eV and 15%). For 3 that burn two precursors' ligands, the mean absolute error was 5.53 eV (8.9% of the mean size) in rev-vdW-DF2, 4.46 (7.1%) in r²SCAN+rVV10, 5.67 (9.1%) in optB88-vdW and 4.88 (7.8%) in RPBE. So rev-vdW-DF2 missed our pass mark (the same).", "Against 15 barriers of small molecules on Ru, Rh, Ir and NiAl, derived from measurements (three are those of functionals that match molecular beams, one of them RPBE), the mean absolute error was 0.41 eV (46% of the mean size) in rev-vdW-DF2, 0.50 (55%) in r²SCAN+rVV10, 0.35 (39%) in optB88-vdW and 0.16 (18%) in RPBE. On average rev-vdW-DF2 put the 7 from the gas 0.56 eV (77%) too low, the 5 splittings on the surface 0.29 eV (31%) too low and the 3 recombinations 0.28 eV (22%) too high. In rev-vdW-DF2, 29 differences between them of over 0.2 eV (0.87 on average) were 58% off, and 86% had the right sign. So rev-vdW-DF2 missed our pass mark (0.2 eV and 25%, with differences under 50% off and 85% right in sign). RPBE met it. Trends between faces are barely tested. No measured case had a halogen, a precursor or a large ligand, or was on Mo or a silicide.", "Against 9 binding energies of H, O and small molecules on Ru, Rh and Ir, derived from measurements, the mean absolute error was 0.33 eV (29% of the mean size) in rev-vdW-DF2, 0.49 (43%) in r²SCAN+rVV10, 0.33 (29%) in optB88-vdW and 0.29 (25%) in RPBE. In rev-vdW-DF2, all of them were too strong. RPBE's error is mostly that of NH₃ and two alkanes, which it binds too weakly or not at all. In rev-vdW-DF2, 7 differences between them of over 0.2 eV (0.61 on average) were 25% off, and 100% had the right sign. So rev-vdW-DF2 missed our pass mark (0.2 eV and 25%, with differences under 50% off and 85% right in sign). Trends between faces are barely tested. No measured case had a halogen, a precursor or a large ligand, or was on Mo or a compound."], "this_network": {"fragments": 80, "steps": {"with a saddle": 106, "with no saddle on their lowest proposed path": 4, "with an estimated top": 2, "dropped, since a fragment of theirs falls apart by itself": 1}, "layers": 17}, "how_steps_are_given": "Each functional's list is the reaction energy and the barrier (electronic, in eV), and log10 of the rate constant per second at 200, 300 and 400 °C. All are for the bare face, and count from reactants that lie apart, so crowding changes them. A rate is the constant times each reactant's coverage, and a landing's is for one site at its dose's pressure. The bonds and the prefactor are rev-vdW-DF2's, and the prefactor goes with the electronic barrier at 300 °C. The lists of fastest steps rank only scissions, chosen transfers and desorption, and not additions or most other reverse steps, which may be faster.", "cycle": {"simulation": "rev-vdW-DF2's at 400 °C", "outcome": "no growth of CuAl2", "route": "A closed route for one unit of film, which doesn't run at any useful rate. It's pieced together from the commonest steps in any of that simulation's cycles, with a preference for taking up a co-reactant and for ordinary by-products.", "net": {"reaction": "Cu(P(CH3)3)(acac)(g) + 3/2 [AlCl3]2(g) + 7/2 H2(g) → CuAl2(s) + Al(acac)Cl2(g) + P(CH3)3(g) + 7 HCl(g)", "electronic energy, and free energy at 200, 300 and 400 °C with each gas at 1 bar, in eV": {"rev-vdW-DF2": [5.84, 3.73, 3.3, 2.89], "r²SCAN+rVV10": [6.22, 4.1, 3.68, 3.26], "optB88-vdW": [6.48, 4.37, 3.94, 3.52], "RPBE": [5.43, 3.31, 2.89, 2.47]}, "agreement": "The functionals agree on the sign at 300 °C, where they differ by up to 1.05 eV, or 30% of its mean size.", "by_other_methods": {"about": "Enthalpy at 298 K, partly from measurement. The gases and the solid's free atoms are in each method, in Gaussians, with rev-vdW-DF2's vibrations. The atoms condense by their elements' measured enthalpies of sublimation (CRC Handbook, 2000), and a compound forms from its elements in rev-vdW-DF2. It has no spin–orbit coupling, whose lowering of a heavy atom would put deposition further downhill. No rate or simulation uses it. Against the tabulated enthalpies of 12 reductions of gaseous halides and oxides by H₂, the mean absolute error was 0.46 eV (20% of the mean size) in ωB97M-V, 0.55 (23%) in ωB97M(2) and 0.35 (15%) in CCSD(T). So ωB97M-V missed our pass mark (0.5 eV and 15%). On the 26 reactions by which the slabs' methods were checked, the mean absolute error was 0.72 eV (21% of the mean size) in ωB97M-V, 0.85 (25%) in ωB97M(2) and 0.32 (9.4%) in CCSD(T). On the 3 that burn ligands, the mean absolute error was 1.68 eV (2.7% of the mean size) in ωB97M-V, 1.68 (2.7%) in ωB97M(2) and 0.32 (2.1%) in CCSD(T) (on the 1 that gave a value). No scored case had Rh or Ir.", "enthalpy_at_25_°C_eV": {"CCSD(T)": 6.43, "ωB97M-V": 6.21, "ωB97M(2)": 6.46}}}, "doses": [{"dose": "Cu(P(CH3)3)(acac)", "sum": "1/2 CuAl2(s) + Cu(P(CH3)3)(acac)(g) + 2 Cl* → 3/2 Cu(s) + Al(acac)Cl2(g) + P(CH3)3(g)", "steps": [{"step": "Cu(P(CH3)3)(acac)(g) → Cu(P(CH3)3)(acac)*", "rev-vdW-DF2": [-2.69, 0.0, 3.7, 3.7, 3.6], "r²SCAN+rVV10": [-3.04, 0.0, 3.7, 3.7, 3.6], "optB88-vdW": [-2.86, 0.0, 3.7, 3.7, 3.6], "RPBE": [-0.89, 0.0, 3.7, 3.7, 3.6]}, {"step": "Cu(P(CH3)3)(acac)* → Cu(P(CH3)3)* + acac*", "note": "Its lowest proposed path had no saddle. Any further barrier is the height of a pose on that path over the lowest one.", "rev-vdW-DF2": [-1.12, 0.02, 11.8, 11.8, 11.8], "r²SCAN+rVV10": [-1.24, 0.0, 12.6, 12.5, 12.4], "optB88-vdW": [-1.04, 0.07, 11.3, 11.4, 11.5], "RPBE": [-1.22, 0.19, 10.0, 10.4, 10.6], "log10_prefactor": 12.0}, {"step": "Cu(P(CH3)3)* → Cu* + P(CH3)3*", "rev-vdW-DF2": [0.28, 0.69, 5.2, 6.5, 7.3], "r²SCAN+rVV10": [0.28, 0.74, 4.6, 6.0, 7.0], "optB88-vdW": [0.3, 0.7, 5.1, 6.4, 7.3], "RPBE": [0.29, 0.77, 4.3, 5.7, 6.7], "bonds_at_the_saddle": "Cu–P 2.63 Å", "log10_prefactor": 12.5}, {"step": "P(CH3)3* → P(CH3)3(g)", "rev-vdW-DF2": [1.22, 1.22, 4.3, 6.4, 7.8], "r²SCAN+rVV10": [1.46, 1.46, 1.7, 4.3, 6.0], "optB88-vdW": [1.22, 1.22, 4.4, 6.4, 7.8], "RPBE": [0.47, 0.47, 12.4, 13.0, 13.1], "log10_prefactor": 17.1}, {"step": "Cu* → Cu(s)", "reaction_energy_eV": {"rev-vdW-DF2": 0.0, "r²SCAN+rVV10": 0.02, "optB88-vdW": -0.02, "RPBE": 0.13}}, {"step": "1/2 CuAl2(s) → 1/2 Cu(s) + Al*", "reaction_energy_eV": {"rev-vdW-DF2": 0.27, "r²SCAN+rVV10": 0.19, "optB88-vdW": 0.28, "RPBE": 0.27}}, {"step": "Al* + acac* → Al(acac)*", "note": "Its top is the highest of several saddles.", "rev-vdW-DF2": [-0.12, 0.63, 6.3, 7.5, 8.3], "r²SCAN+rVV10": [-0.12, 0.85, 3.9, 5.5, 6.6], "optB88-vdW": [-0.15, 0.57, 7.0, 8.0, 8.7], "RPBE": [0.15, 0.74, 5.2, 6.5, 7.5], "bonds_at_the_saddle": "Al–O 2.24 Å", "log10_prefactor": 13.0}, {"step": "Al(acac)* + Cl* → Al(acac)Cl*", "rev-vdW-DF2": [-0.63, 0.0, 13.0, 13.1, 13.1], "r²SCAN+rVV10": [-0.52, 0.0, 13.0, 13.1, 13.1], "optB88-vdW": [-0.75, 0.0, 13.0, 13.1, 13.1], "RPBE": [-0.46, 0.0, 13.0, 13.1, 13.1], "bonds_at_the_saddle": "Al–Cl 3.06 Å", "log10_prefactor": 13.1}, {"step": "Al(acac)Cl* + Cl* → Al(acac)Cl2*", "note": "Its lowest proposed path had no saddle. Any further barrier is the height of a pose on that path over the lowest one.", "rev-vdW-DF2": [7.5, 8.3, 8.9], "r²SCAN+rVV10": [0.6, 0.6, 6.3, 7.5, 8.3], "optB88-vdW": [0.43, 0.43, 7.8, 8.6, 9.1], "RPBE": [0.48, 0.49, 7.0, 7.9, 8.5], "log10_prefactor": 12.3}, {"step": "Al(acac)Cl2* → Al(acac)Cl2(g)", "rev-vdW-DF2": [1.1, 1.1, 8.0, 10.0, 11.4], "r²SCAN+rVV10": [1.22, 1.22, 6.8, 9.0, 10.5], "optB88-vdW": [1.25, 1.25, 6.4, 8.7, 10.2], "RPBE": [-0.69, 0.0, 13.0, 13.1, 13.1], "log10_prefactor": 19.7}]}, {"dose": "AlCl3", "sum": "3/2 Cu(s) + 3/2 [AlCl3]2(g) → 3/2 CuAl2(s) + 9 Cl*", "steps": [{"step": "[AlCl3]2(g) → 2 AlCl3*", "times": "3/2", "rev-vdW-DF2": [-1.86, 0.0, 4.6, 3.9, 2.5], "r²SCAN+rVV10": [-2.12, 0.0, 4.7, 4.5, 3.7], "optB88-vdW": [-1.93, 0.0, 4.7, 4.1, 2.8], "RPBE": [-0.64, 0.0, 2.6, 1.1, 0.0]}, {"step": "AlCl3* → AlCl2* + Cl*", "times": "3", "rev-vdW-DF2": [0.02, 0.07, 12.1, 12.2, 12.3], "r²SCAN+rVV10": [0.01, 0.05, 12.3, 12.4, 12.4], "optB88-vdW": [0.06, 0.06, 12.1, 12.3, 12.3], "RPBE": [0.02, 0.05, 12.3, 12.4, 12.4], "bonds_at_the_saddle": "Al–Cl 3.07 Å", "log10_prefactor": 12.8}, {"step": "AlCl2* → AlCl* + Cl*", "times": "3", "rev-vdW-DF2": [-0.06, 0.3, 9.2, 9.7, 10.1], "r²SCAN+rVV10": [-0.18, 0.26, 9.6, 10.1, 10.4], "optB88-vdW": [0.01, 0.36, 8.5, 9.2, 9.6], "RPBE": [-0.15, 0.3, 9.2, 9.7, 10.1], "bonds_at_the_saddle": "Al–Cl 2.88 Å", "log10_prefactor": 12.3}, {"step": "AlCl* → Al* + Cl*", "times": "3", "rev-vdW-DF2": [-0.01, 0.39, 8.1, 8.8, 9.3], "r²SCAN+rVV10": [-0.15, 0.49, 7.1, 8.0, 8.6], "optB88-vdW": [0.01, 0.41, 7.9, 8.7, 9.2], "RPBE": [0.17, 0.57, 6.2, 7.2, 8.0], "bonds_at_the_saddle": "Al–Cl 2.67 Å", "log10_prefactor": 12.2}, {"step": "4 Cu(s) + Al* → Cu4Al(s)", "times": "3/8", "reaction_energy_eV": {"rev-vdW-DF2": -0.59, "r²SCAN+rVV10": -0.56, "optB88-vdW": -0.6, "RPBE": -0.64}}, {"step": "9/7 Cu4Al(s) + Al* → 4/7 Cu9Al4(s)", "times": "7/24", "reaction_energy_eV": {"rev-vdW-DF2": -0.86, "r²SCAN+rVV10": -0.88, "optB88-vdW": -0.8, "RPBE": -0.81}}, {"step": "1/14 Cu9Al4(s) + Al* → 9/14 CuAl2(s)", "times": "7/3", "reaction_energy_eV": {"rev-vdW-DF2": -0.14, "r²SCAN+rVV10": -0.04, "optB88-vdW": -0.16, "RPBE": -0.14}}]}, {"dose": "H2", "sum": "7/2 H2(g) + 7 Cl* → 7 HCl(g)", "steps": [{"step": "H2(g) → H2*", "times": "7/2", "rev-vdW-DF2": [-0.04, 0.0, 5.8, 5.7, 5.7], "r²SCAN+rVV10": [-0.04, 0.0, 5.8, 5.7, 5.7], "optB88-vdW": [-0.06, 0.0, 5.8, 5.7, 5.7], "RPBE": [0.01, 0.01, 5.8, 5.7, 5.7]}, {"step": "H2* → 2 H*", "times": "7/2", "rev-vdW-DF2": [0.68, 3.5, 4.6, 5.3], "r²SCAN+rVV10": [-0.78, 0.42, 6.2, 6.8, 7.3], "optB88-vdW": [-0.41, 0.79, 2.3, 3.6, 4.5], "RPBE": [-0.34, 0.83, 2.0, 3.3, 4.3], "bonds_at_the_saddle": "H–H 1.23 Å", "log10_prefactor": 10.6}, {"step": "Cl* + H* → HCl*", "times": "7", "rev-vdW-DF2": [1.54, 1.6, -3.3, -0.4, 1.7], "r²SCAN+rVV10": [1.88, 1.97, -7.2, -3.6, -1.1], "optB88-vdW": [1.56, 1.66, -3.9, -0.9, 1.2], "RPBE": [1.42, 1.58, -3.1, -0.2], "bonds_at_the_saddle": "Cl–H 1.48 Å", "log10_prefactor": 13.7}, {"step": "HCl* → HCl(g)", "times": "7", "rev-vdW-DF2": [0.26, 0.26, 11.5, 11.9, 12.1], "r²SCAN+rVV10": [0.25, 0.25, 11.6, 12.0, 12.2], "optB88-vdW": [0.28, 0.28, 11.2, 11.7, 11.9], "RPBE": [-0.02, 0.0, 13.0, 13.1, 13.1], "log10_prefactor": 14.1}]}]}, "competing_reactions": {"fastest_steps_of_each_reactant_and_ligand": {"Cu(P(CH3)3)(acac)*": [{"step": "Cu(P(CH3)3)(acac)* → Cu(P(CH3)3)* + acac*", "values": "as above"}, {"step": "Cu(P(CH3)3)(acac)* → Cu(acac)* + P(CH3)3*", "rev-vdW-DF2": [-0.62, 0.26, 10.1, 10.5, 10.9], "r²SCAN+rVV10": [-0.76, 0.35, 9.1, 9.8, 10.2], "optB88-vdW": [-0.53, 0.26, 10.1, 10.5, 10.9], "RPBE": [-0.69, 0.34, 9.2, 9.8, 10.3], "bonds_at_the_saddle": "Cu–P 2.89 Å", "log10_prefactor": 12.8}, {"step": "Cu(P(CH3)3)(acac)* → Cu(CH3C(O)CHC(CH2)O)(P(CH3)3)* + H*", "note": "Its top isn't a converged saddle, but is held where a learned potential's was.", "rev-vdW-DF2": [-0.18, 0.81, 5.4, 6.6, 7.5], "r²SCAN+rVV10": [-0.25, 0.72, 6.4, 7.4, 8.2], "optB88-vdW": [-0.14, 0.86, 4.9, 6.2, 7.1], "RPBE": [0.21, 1.07, 2.6, 4.3, 5.5], "log10_prefactor": 13.7}, {"step": "Cu(P(CH3)3)(acac)* → Cu(P(CH3)3)(acac)(g)", "rev-vdW-DF2": [2.69, 2.69, -9.1, -4.3, -0.9], "r²SCAN+rVV10": [3.04, 3.04, -12.9, -7.4, -3.6], "optB88-vdW": [2.86, 2.86, -10.9, -5.8, -2.2], "RPBE": [0.89, 0.89, 10.0, 11.5, 12.5], "log10_prefactor": 19.3}], "AlCl3*": [{"step": "AlCl3* → AlCl2* + Cl*", "values": "as above"}, {"step": "AlCl3* → AlCl3(g)", "rev-vdW-DF2": [1.56, 1.56, 0.1, 2.8, 4.7], "r²SCAN+rVV10": [1.78, 1.78, -2.2, 0.9, 3.1], "optB88-vdW": [1.61, 1.61, -0.4, 2.4, 4.3], "RPBE": [0.78, 0.78, 8.4, 9.7, 10.6], "log10_prefactor": 16.6}], "H2*": [{"step": "H2* → H2(g)", "rev-vdW-DF2": [0.04, 0.04, 11.5, 11.4, 11.4], "r²SCAN+rVV10": [0.04, 0.04, 11.6, 11.5, 11.4], "optB88-vdW": [0.06, 0.06, 11.4, 11.3, 11.3], "RPBE": [-0.01, 0.0, 12.1, 11.9, 11.7], "log10_prefactor": 11.8}, {"step": "H2* → 2 H*", "values": "as above"}], "acac*": [{"step": "acac* → CH3CCHC(CH3)O* + O*", "rev-vdW-DF2": [-0.79, 0.41, 7.7, 8.3, 8.8], "r²SCAN+rVV10": [-0.97, 0.46, 7.2, 7.9, 8.4], "optB88-vdW": [-0.95, 0.36, 8.2, 8.8, 9.1], "RPBE": [0.22, 1.1, 0.3, 2.3, 3.6], "bonds_at_the_saddle": "C–O 1.94 Å", "log10_prefactor": 12.0}, {"step": "acac* → CH3C(O)CHC(CH2)O* + H*", "rev-vdW-DF2": [0.11, 1.04, 2.7, 4.3, 5.5], "r²SCAN+rVV10": [0.02, 1.05, 2.6, 4.2, 5.4], "optB88-vdW": [0.16, 1.06, 2.5, 4.1, 5.3], "RPBE": [0.54, 1.29, 0.1, 2.1, 3.6], "bonds_at_the_saddle": "C–H 1.70 Å", "log10_prefactor": 13.5}], "P(CH3)3*": [{"step": "P(CH3)3* → P(CH3)3(g)", "values": "as above"}, {"step": "P(CH3)3* → P(CH3)2* + CH3*", "rev-vdW-DF2": [-0.06, -6.0, -2.7, -0.4], "r²SCAN+rVV10": [-0.16, 1.9, -7.0, -3.6, -1.1], "optB88-vdW": [-0.1, 1.81, -6.0, -2.7, -0.4], "RPBE": [-0.01, 2.01, -8.1, -4.5, -1.9], "bonds_at_the_saddle": "P–C 2.46 Å", "log10_prefactor": 13.2}]}, "the_precursor_alone": {"about": "One dose and purge of the precursor on the clean face at 400 °C, in rev-vdW-DF2's simulation.", "gases_given_off_less_taken_up_per_nm2": {"H2(g)": 5.2, "Cu(P(CH3)3)(acac)(g)": -4.3, "P(CH3)3(g)": 4.3, "CH3CCH(g)": 0.44, "C2H2(g)": 0.21, "CH3CHCHC(CH3)O(g)": 0.046, "C2H4(g)": 0.0058}, "left_on_each_nm2": {"O*": 5.0, "CHCC*": 3.0, "Al*": 2.7, "Cu*": 2.4, "CH3CCHCCH2*": 0.3}, "one_of_its_routes": "1/2 CuAl2(s) + Cu(P(CH3)3)(acac)(g) → Al(acac)* + 3/2 Cu* + P(CH3)3(g)", "steps": [{"step": "Cu(P(CH3)3)(acac)(g) → Cu(P(CH3)3)(acac)*", "values": "as above"}, {"step": "Cu(P(CH3)3)(acac)* → Cu(P(CH3)3)* + acac*", "values": "as above"}, {"step": "Cu(P(CH3)3)* → Cu* + P(CH3)3*", "values": "as above"}, {"step": "P(CH3)3* → P(CH3)3(g)", "values": "as above"}, {"step": "1/2 CuAl2(s) → 1/2 Cu(s) + Al*", "values": "as above"}, {"step": "Al* + acac* → Al(acac)*", "values": "as above"}, {"step": "Cu(s) → Cu*", "times": "1/2", "reaction_energy_eV": {"rev-vdW-DF2": 0.0, "r²SCAN+rVV10": -0.02, "optB88-vdW": 0.02, "RPBE": -0.13}}]}, "by_thermodynamics": {"about": "Each reactant's most favourable overall reaction by itself or with the film, whatever its rate, among the calculated solids and this network's gases, by rev-vdW-DF2's free energy at 300 °C.", "Cu(P(CH3)3)(acac)": {"reaction": "14 CuAl2(s) + Cu(P(CH3)3)(acac)(g) → 2/3 Al2O3(s) + 8/3 Al4C3(s) + 15 CuAl(s) + AlP(s) + 8 H2(g)", "electronic energy, and free energy at 200, 300 and 400 °C with each gas at 1 bar, in eV": {"rev-vdW-DF2": [-9.52, -13.74, -14.25, -14.76], "r²SCAN+rVV10": [-11.2, -15.43, -15.93, -16.45], "optB88-vdW": [-11.58, -15.81, -16.31, -16.83], "RPBE": [-4.78, -9.0, -9.51, -10.02]}, "agreement": "The functionals agree on the sign at 300 °C, where they differ by up to 6.80 eV, or 49% of its mean size."}, "AlCl3": {"reaction": "AlCl3(g) → 1/2 [AlCl3]2(g)", "electronic energy, and free energy at 200, 300 and 400 °C with each gas at 1 bar, in eV": {"rev-vdW-DF2": [-0.63, -0.22, -0.14, -0.06], "r²SCAN+rVV10": [-0.72, -0.3, -0.23, -0.15], "optB88-vdW": [-0.65, -0.24, -0.16, -0.08], "RPBE": [-0.46, -0.05, 0.03, 0.11]}, "agreement": "The functionals disagree on the sign at 300 °C, where they differ by up to 0.26 eV, or 186% of its mean size."}, "H2": "none"}, "decomposition_in_the_gas": {"method": "Single points in Gaussian bases in our DFT code, on PBE0-D3(BJ) structures, for the single steps that a search with the learned potential OrbMol-v2 found likeliest. Saddles have transition-state theory's rates, and bonds that break without one a ceiling, from rejoining at every collision. The rates are for 10 Pa of the vapour in 100 Pa of N2, and are forward ones alone, so less is lost where the products rejoin. Surfaces, chains and routes of several steps aren't counted, and can be far faster. Against 5 measured rates of silanes' and aluminium alkyls' eliminations at high pressure, the rates were off by a mean factor of 18.1 in ωB97M-V, 19.8 in PBE0-D3(BJ) and 86.0 in r²SCAN-D4. As free-energy barriers, in ωB97M-V, 8 differences between them of over 0.2 eV (0.68 on average) were 29% off, and 100% had the right sign. So ωB97M-V missed our pass mark (tenfold, with differences under 50% off and 85% right in sign). No transition metal's rate was checked, nor the slowing at low pressure. These rates aren't in the simulation.", "Cu(P(CH3)3)(acac)": {"fastest_at_400_°C": "Cu(P(CH3)3)(acac) → Cu(acac) + P(CH3)3", "log10 of a ceiling on the calculated channels' forward rate per second at 200, 300 and 400 °C": {"ωB97M-V": [-0.7, 2.6, 4.8], "PBE0-D3(BJ)": [-2.0, 1.4, 3.9], "r²SCAN-D4": [-4.5, -0.6, 2.1], "ωB97M(2)": [-3.0, 0.6, 3.1], "CCSD(T)": [-1.6, 4.1]}}, "AlCl3": {"fastest_at_400_°C": "AlCl3 → AlCl2 + Cl", "log10 of a ceiling on the calculated channels' forward rate per second at 200, 300 and 400 °C": {"ωB97M-V": [-40.4, -30.4, -24.0], "PBE0-D3(BJ)": [-38.6, -28.8, -22.6], "r²SCAN-D4": [-38.8, -29.1, -22.9], "ωB97M(2)": [-39.3, -29.6, -23.4], "CCSD(T)": [-39.3, -29.6, -23.4]}, "notes_on_the_results": {"doubts": ["The splitting of Al2Cl6 isn't counted as decomposition. In ωB97M-V, 0.134% of the formula units in 10 Pa are single AlCl3 at 100 °C, and 99.8% at 400 °C. The total lacks their reactions with each other, and the oligomers' own channels."]}}, "H2": {"fastest_at_400_°C": "H2 → 2 H", "log10 of a ceiling on the calculated channels' forward rate per second at 200, 300 and 400 °C": {"ωB97M-V": [-39.8, -31.6, -25.8], "PBE0-D3(BJ)": [-38.0, -30.1, -24.5], "r²SCAN-D4": [-39.4, -31.3, -25.6], "ωB97M(2)": [-39.8, -31.6, -25.8], "CCSD(T)": [-40.2, -31.9, -26.1]}}}}, "simulated_growth": {"about": "Simulated every 25 °C. Growth is the metal's atoms a nm² in the last cycle, and counts from 0.15. It's unlimited, as in chemical vapour deposition, if it's over 30 or if a dose of the precursor by itself still deposits over a quarter as much after 200 to 1,900 s of it, on the shared steps, which lack any traps or routes that this cycle's add. That deposit may then still be changing, by tenfold or more. What one reactant deposits otherwise is named at about that share, and etching is a net loss of the metal. Such rates assume an endless supply of gas. Self-limited growth needn't be saturated, since the cycle may clear the residues that stop a reactant by itself. A window is where growth is self-limited, the metal's share of the deposit is within 9 at.% of the film's, the precursor doesn't go on depositing with its residues, and no foreign solid is named. One is named only if it's favoured at the end of every dose (in unlimited growth, of the precursor's), among the elements and the incomplete set of compounds, nearly all binary, that were calculated. The face also has to hold over one atom a nm² of each of its foreign elements, even if only in whole ligands, so a solid may be favoured within a window too. Of several, the one that gains most for each of its atoms is named, though another may be more stable. All four functionals put every checked deposition from a halide, a carbonyl or RuO4 too far uphill, by about half of its enthalpy's mean size, so a lack of growth, or etching, may be false even where they agree.", "doubt": "Any metal from the precursor by itself grows at this compound face's rates, though it would soon cover the face, so such growth may be false. As the precursor lands, a ligand already lets go of much of its hold on the metal, so its binding includes that, and its first barriers aren't those of the whole molecule. Whether a search finds such a form is partly chance, and can make similar precursors' binding differ by over 2 eV. The precursor's carbon has no sink in the model's main runs, so any that stays shuts the face, and limits the growth by assumption. A lack of deposition by the precursor alone, or a window's upper end, is therefore no sign that it's stable. In the other limit, if its carbon can also become graphite with no barrier, which may be too easy, the precursor alone still stops up to 650 °C in rev-vdW-DF2. Other residues, or fragments that don't reach bare C, can still shut the face, so that is no sign of stability either. Near or below the simulated amounts of Cu* and O*, DFT's layers rebuild the face or react, so their saturation is unsure, and a real face may go on reacting.", "rev-vdW-DF2": {"outcomes": {"50 to 100 °C": "no growth of CuAl2, with solid Al2O3 favoured", "125 to 300 °C": "no growth of CuAl2, with solid C favoured", "325 to 350 °C": "no growth of CuAl2, with solid Al2O3 favoured", "375 to 525 °C": "no growth of CuAl2", "550 to 575 °C": "unlimited growth, off the film's composition, with solid C favoured", "600 to 625 °C": "etching", "650 °C": "etching; a dose converts or removes nearly all of the main solid within reach, so the amounts may depend on that assumed depth"}, "°C": [100, 150, 200, 250, 300, 350, 400], "Cu in a cycle": [0.052, 0, 0, 0, 0.028, 0, 0], "Al in a cycle": [-0.017, -0.039, -0.019, 0, 0, 0, 0], "Cu from the precursor alone, with no sink for its carbon": [0, 0, 0, 0, 0, 0, 0], "Cu from the precursor alone, if its residues can form solids, and its carbon graphite, with no barrier": [0, 0, 0, 0, 0.013, 0.007, 0], "still_changing_in_the_last_cycle": "100, 225 and 300 °C", "where_the_film_loses_almost_only_Al,_which_can't_last": "150 to 175 °C", "earlier_cycles_that_did_grow_where_the_last_doesn't,_if_ten_or_more": {"50 °C": 11, "325 °C": 10}, "C left in broken ligands by its first dose": [11, 11, 11, 11, 11, 11, 11], "at_400_°C_where_the_cycles_give_no_growth": {"left_on_each_nm2": {"O*": 15, "Cu*": 6.5, "Cl*": 2.2, "CuCl*": 0.21}, "most_limiting_step": "The face is still slowly filling with O, of which the doses remove less than they bring."}}, "r²SCAN+rVV10": {"outcomes": {"50 to 150 °C": "no growth of CuAl2, with solid Al2O3 favoured", "175 to 300 °C": "no growth of CuAl2, with solid C favoured", "325 to 550 °C": "no growth of CuAl2, with solid Al2O3 favoured", "575 to 600 °C": "no growth of CuAl2", "625 to 650 °C": "self-limited growth, off the film's composition"}, "°C": [100, 150, 200, 250, 300, 350, 400], "Cu in a cycle": [0, 0, 0, 0.0071, 0.021, 0, 0], "Al in a cycle": [0, 0, -0.0051, 0, 0, 0, 0.0094], "Cu from the precursor alone, with no sink for its carbon": [0, 0, 0, 0, 0, 0, 0], "Cu from the precursor alone, if its residues can form solids, and its carbon graphite, with no barrier": [0, 0, 0, 0, 0.0055, 0.015, 0], "still_changing_in_the_last_cycle": "50, 325 and 400 °C", "earlier_cycles_that_did_grow_where_the_last_doesn't,_if_ten_or_more": {"325 °C": 11}, "C left in broken ligands by its first dose": [11, 11, 11, 12, 12, 11, 11], "at_400_°C_where_the_cycles_give_no_growth": {"left_on_each_nm2": {"O*": 15, "Cu*": 6.4, "Cl*": 4.0, "CuCl*": 0.064}, "most_limiting_step": "Cu(P(CH3)3)(acac)* → Cu(P(CH3)3)* + acac*, in the dose and purge of Cu(P(CH3)3)(acac). Its barrier on the bare face is 0.00 eV. Made ten times faster both ways, it raises the growth a few cycles later from 0.00085 to 0.0014, the most of 11 tried that pile up no residue. Over the last 20 of 200 more cycles the mean growth is 0.00017 with that haste, and 5.6e-05 without."}}, "optB88-vdW": {"outcomes": {"50 to 75 °C": "no growth of CuAl2, with solid Al2O3 favoured", "100 to 300 °C": "no growth of CuAl2, with solid C favoured", "325 to 550 °C": "no growth of CuAl2", "575 to 600 °C": "etching", "625 to 650 °C": "etching; a dose converts or removes nearly all of the main solid within reach, so the amounts may depend on that assumed depth"}, "°C": [100, 150, 200, 250, 300, 350, 400], "Cu in a cycle": [0, 0, -0.02, 0.0092, 0.014, 0, 0], "Al in a cycle": [0, -0.0089, -0.059, -0.0091, 0, 0, 0], "Cu from the precursor alone, with no sink for its carbon": [0, 0, 0, 0, 0, 0, 0], "Cu from the precursor alone, if its residues can form solids, and its carbon graphite, with no barrier": [0, 0, 0, 0, 0.0096, 0, 0], "still_changing_in_the_last_cycle": "125, 200 to 225 and 275 to 300 °C", "where_the_film_loses_almost_only_Al,_which_can't_last": "175 °C", "earlier_cycles_that_did_grow_where_the_last_doesn't,_if_ten_or_more": {"50 °C": 15, "75 °C": 10, "100 °C": 10}, "C left in broken ligands by its first dose": [11, 11, 11, 11, 11, 11, 8.9], "at_400_°C_where_the_cycles_give_no_growth": {"left_on_each_nm2": {"O*": 14, "Cu*": 6.5, "Cl*": 3.8, "CuCl*": 0.19}, "most_limiting_step": "The face is still slowly filling with O, of which the doses remove less than they bring."}}, "RPBE": {"outcomes": {"50 to 75 °C": "no growth of CuAl2, with solid Al2O3 favoured", "100 to 175 °C": "no growth of CuAl2, with solid C favoured", "200 °C": "no growth of CuAl2, with solid C favoured; a dose converts or removes nearly all of the main solid within reach, so the amounts may depend on that assumed depth", "225 to 325 °C": "no growth of CuAl2, with solid C favoured", "350 to 400 °C": "no growth of CuAl2", "425 to 450 °C": "etching", "475 to 650 °C": "etching; a dose converts or removes nearly all of the main solid within reach, so the amounts may depend on that assumed depth"}, "°C": [100, 150, 200, 250, 300, 350, 400], "Cu in a cycle": [0, 0, 0, 0, -0.021, 0, -0.059], "Al in a cycle": [0, -0.01, -0.012, -0.014, -0.043, 0, -0.12], "Cu from the precursor alone, with no sink for its carbon": [0, 0, 0, 0, 0, 0.016, 0.011], "Cu from the precursor alone, if its residues can form solids, and its carbon graphite, with no barrier": [0, 0, 0, 0, 0, 0.019, 0.01], "still_changing_in_the_last_cycle": "75, 150 to 200, 250, 300 and 350 °C", "earlier_cycles_that_did_grow_where_the_last_doesn't,_if_ten_or_more": {"100 °C": 25}, "C left in broken ligands by its first dose": [1.5, 11, 11, 11, 11, 11, 8.9], "at_400_°C_where_the_cycles_give_no_growth": {"left_on_each_nm2": {"O*": 13, "Cu*": 7.0, "Cl*": 2.3, "CuCl*": 1.1}}}, "rev-vdW-DF2, if every adsorbate crowds every other": {"50 to 200 °C": "no growth of CuAl2, with solid Al2O3 favoured", "225 to 300 °C": "no growth of CuAl2, with solid C favoured", "325 °C": "no growth of CuAl2, with solid Al2O3 favoured", "350 to 400 °C": "no growth of CuAl2, with solid C favoured", "425 to 450 °C": "no growth of CuAl2", "475 to 500 °C": "no growth of CuAl2, with solid Al2O3 favoured", "525 to 550 °C": "no growth of CuAl2", "575 to 600 °C": "etching", "625 to 650 °C": "etching; a dose converts or removes nearly all of the main solid within reach, so the amounts may depend on that assumed depth"}, "rev-vdW-DF2, if a metal atom can join or leave the film with one halogen, as at a kink": {"50 to 100 °C": "no growth of CuAl2, with solid Al2O3 favoured", "125 to 300 °C": "no growth of CuAl2, with solid C favoured", "325 to 350 °C": "no growth of CuAl2, with solid Al2O3 favoured", "375 to 525 °C": "no growth of CuAl2", "550 to 575 °C": "unlimited growth, off the film's composition, with solid C favoured", "600 to 625 °C": "etching", "650 °C": "etching; a dose converts or removes nearly all of the main solid within reach, so the amounts may depend on that assumed depth"}}, "one_simulated_cycle": {"about": "Cycle 100 of rev-vdW-DF2's simulation at 400 °C, on each nm². Only the largest amounts are given.", "doses": [{"dose": "Cu(P(CH3)3)(acac)", "gases_given_off_less_taken_up": {}, "left_after_its_purge": {"O*": 15, "Cu*": 6.5, "Cl*": 2.2, "CuCl*": 0.21}, "change_in_solids": {}}, {"dose": "AlCl3", "gases_given_off_less_taken_up": {"AlCl(g)": 1.6, "AlCl3(g)": -1.6, "[AlCl3]2(g)": -0.015}, "left_after_its_purge": {"O*": 15, "Cu*": 6.5, "Cl*": 5.3, "CuCl*": 0.34}, "change_in_solids": {"Cu(s)": -0.14}}, {"dose": "H2", "gases_given_off_less_taken_up": {"HCl(g)": 3.3, "H2(g)": -1.6}, "left_after_its_purge": {"O*": 15, "Cu*": 6.5, "Cl*": 2.2, "CuCl*": 0.21}, "change_in_solids": {"Cu(s)": 0.14}}]}, "simulated_window_up_to_400_°C": {"rev-vdW-DF2": "none", "r²SCAN+rVV10": "none", "optB88-vdW": "none", "RPBE": "none", "agreement": "No functional has one.", "rev-vdW-DF2, if every adsorbate crowds every other": "none", "rev-vdW-DF2, if a metal atom can join or leave the film with one halogen, as at a kink": "none"}}